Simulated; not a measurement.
{"formula": "KPrTiO4", "space_group": "P4/nmm", "property": "relaxed structure and formation energy", "method": {"name": "r²SCAN", "program": "our DFT code", "known_error": "On compounds of trivalent lanthanides with 4f in the core in our tests, it missed measured volumes by 1.5% and five formation enthalpies by 0.1 eV per atom on average. Its competing phases and elements may have used any of our builds. Put on one zero, their energies agreed within 0.13 meV per atom in nine of ten, but about one magnetic run in fifty ended in another state."}, "notes": ["A learned potential took the relaxation's first steps, and DFT finished it. No distortion of lower symmetry was looked for, except any that an order of spins or orbitals brings, so the crystal may be unstable against one.", "The hull is built from a list of measured and predicted phases of these elements, in the same method. Most of those were relaxed by a learned potential and then loosely by DFT, which in a few left the potential's cell as it was.", "A label such as O1 counts that element's sites, in the structure's order.", "The formation energy is relative to bcc K, double hcp Pr, ω-Ti (lower in r²SCAN than its usual form) and O₂ molecules.", "Pr is calculated as trivalent, with its 4f electrons held in the core, so their moment and levels are left out. Its PAW file is pslibrary's, regenerated with an added f projector that was set by agreement with VASP.", "Holding 4f in the core leaves false steps in formation energy from one lanthanide to the next. In our tests against measurement, and relative to La₂O₃, the sesquioxides in plain r²SCAN are bound too weakly by 0.4 eV for each Pr, 0.25 for Nd and 0.1 for Sm, and too strongly by up to 0.1 for Tb to Er and 0.2 for Tm. Gd's and Lu's, with 4f in the valence, are 0.15 and 0.2 too weak on that scale. The steps are smaller in alloys. The energy above the hull mostly cancels these steps. A frozen 4f shell overstates the lanthanides' contraction. In our r²SCAN tests against measured cells, insulators' volumes were typically 2% too large with Pr or Nd and 1 to 2% too small with Dy to Tm, against 0.5% too large with Y, La or Lu. Pr's filled 4f level can really lie above the anions' bands, and narrow the gap greatly. Pr₂O₃'s measured optical gap is 3.9 eV (quoted by Boust et al., arXiv:2110.00400), while in our test HSE06 gave 5.3 with Pr's 4f shell frozen.", "The gap in r²SCAN is usually too narrow, unless a real 4f level lies inside it."], "structure": {"origin_choice": 2, "cell": {"a": 3.817, "c": 13.457}, "sites": [["K", "2c", 0.25, 0.25, 0.0927], ["Pr", "2c", 0.25, 0.25, 0.3948], ["Ti", "2c", 0.25, 0.25, 0.7573], ["O", "2c", 0.25, 0.25, 0.5694], ["O", "2c", 0.25, 0.25, 0.8867], ["O", "4f", 0.75, 0.25, 0.2741]], "relaxed_in": "r²SCAN", "before_relaxation": {"source": "a guess, made by putting other elements into another crystal's structure, and relaxing or resizing it with learned potentials", "space_group": "P4/nmm", "origin_choice": 2, "cell": {"a": 3.809, "c": 13.428}, "sites": [["K", "2c", 0.25, 0.25, 0.0921], ["Pr", "2c", 0.25, 0.25, 0.3956], ["Ti", "2c", 0.25, 0.25, 0.7552], ["O", "2c", 0.25, 0.25, 0.5683], ["O", "2c", 0.25, 0.25, 0.8856], ["O", "4f", 0.75, 0.25, 0.2761]]}}, "values": {"formation_energy_eV_per_atom": -3.22, "energy_above_hull_meV_per_atom": 0, "band_gap_eV": 2.98, "gap_is_direct": false, "least_direct_gap_eV": 3.04, "density_g_per_cm3": 4.94, "volume_Å3_per_atom": 14.0, "magnetic_order_without_4f_moments": "none", "dimensions_of_bonding": 3, "is_polar": false, "nearest_neighbours_Å": {"Ti–O": 1.74, "Pr–O": 2.35, "K–O": 2.71}, "neighbours": {"K": "9 O (4 at 2.71, 1 at 2.77 and 4 at 3.10 Å)", "Pr": "9 O (1 at 2.35, 4 at 2.51 and 4 at 2.74 Å)", "Ti": "6 O (1 at 1.74, 4 at 1.95 and 1 at 2.53 Å)", "O1": "5 Pr (1 at 2.35 and 4 at 2.74 Å) and 1 Ti at 2.53 Å", "O2": "1 Ti at 1.74 Å and 5 K (4 at 2.71 and 1 at 2.77 Å)", "O3": "2 Ti at 1.95 Å (155° apart), 2 Pr at 2.51 Å and 2 K at 3.10 Å"}, "shortest_distances_of_other_pairs_Å": {"K–Ti": 3.37, "Pr–Ti": 3.39, "K–K": 3.68, "Pr–Pr": 3.82, "Ti–Ti": 3.82}, "lowest_mixture_of_other_formulas": [{"formula": "Pr2TiO5", "space_group": "Pnma", "share_of_atoms": 0.571, "formation_energy_eV_per_atom": -3.589, "structure_is_from": "the Materials Project"}, {"formula": "K2TiO3", "space_group": "Cmcm", "share_of_atoms": 0.429, "formation_energy_eV_per_atom": -2.655, "structure_is_from": "the Materials Project"}], "energy_above_that_mixture_meV_per_atom": -31}, "notes_on_the_results": {"notes": ["Through its 9 O, Pr shares faces with 4 Pr and 4 Ti, edges with 4 Pr, and corners with 4 Pr and 1 Ti. Through its 6 O, Ti shares faces with 4 Pr, and corners with 1 Pr and 4 Ti (Ti–O–Ti 155°). That count leaves out K.", "Another structure of this formula, one built by analogy with a form of KNdTiO₄, in space group Pbcm, is level with the crystal, and has nearly the same volume.", "The relaxed crystal is itself among the listed phases, one built by analogy with a form of KLaTiO₄.", "No moments survive from a start with parallel spins.", "The band gap is indirect, from a point near k = (0.14, 0, 0) to Γ. At their nearest, the two edges' k-points lie 0.24 Å⁻¹ apart. The least direct gap lies at Γ. Here k is in the reciprocal axes of the conventional cell."]}, "run_times": {"relaxation_and_ground_state": ["The learned potential PET-OMat, first guess at the structure, which DFT may not use (14 atoms): 9 s on 4 vCPUs (Intel Xeon).", "Our DFT code, r²SCAN single point, 2 runs (14 atoms): 15 s (50 k-points, spin-polarised) and 21 s (196 k-points) on 4 vCPUs (Intel Xeon).", "Our DFT code, r²SCAN relaxation (14 atoms, 50 k-points, 7 steps): 24 s on 4 vCPUs (Intel Xeon).", "Our DFT code, r²SCAN single point with band energies, 2 runs (14 atoms, 50 k-points): 17 s (bands at 21 k-points) and 20 s (bands at 41 k-points) on 4 vCPUs (Intel Xeon).", "Together these used 7.1 vCPU-minutes."]}}